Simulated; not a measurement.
{"formula": "BiAuSe", "space_group": "P3m1", "property": "optical response and colour of a metal", "method": {"name": "r²SCAN+rVV10", "program": "dft", "known_error": "In our tests on 21 metals, its reflectance near 633 nm missed the measured one by 4 percentage points in the median, but by 19 to 28 in copper, TiN and AuAl₂, and in an earlier test by 38 in VN."}, "notes": ["The spectrum is that of independent particles, without local fields or spin–orbit coupling. The free electrons' damping isn't calculated, but taken as 0.1 eV. The transitions between bands are smeared by 0.1 eV, and their lifetimes, which would smooth peaks and dips, are left out.", "A reflectance is a flat surface's at normal incidence, and the colour is that of its mirror reflection in daylight. They and ε are means over polarisations. The film is free-standing and has that mean ε, and the sunlight is AM1.5G. The sphere is far smaller than the wavelength, and a value for a range is a mean over photon energy.", "r²SCAN+rVV10 puts the filled d bands of Au too high, so any transitions from them begin too low, in a true metal by some tenths of an eV.", "The lowest plasmon is taken as the first energy at which ε₁ rises through zero with an ε₂ under 2, or under 5 if that zero is sharp. The strongest peak of energy loss can lie far higher. Over 8 eV ε₁ often grazes zero, so the plasmon can be many eV wide, and another zero could have counted. Its energy hasn't been tested against measurement."], "structure": {"cell": {"a": 4.061, "c": 5.06}, "sites": [["Bi", "1a", 0, 0, 0], ["Au", "1b", "1/3", "2/3", 0.3203], ["Se", "1c", "2/3", "1/3", 0.6032]], "relaxed_in": "r²SCAN+rVV10", "starting_structure": "a calculated one from the Alexandria database"}, "values": {"unscreened_plasma_energy_of_free_electrons_eV": 4.25, "least_unscreened_plasma_energy_over_polarisations_eV": 4.15, "polarisation_of_plasmon_and_onset": "none, as they are those of the mean ε", "lowest_plasmon_eV": 11.11, "interband_onset_eV": null, "reflectance_percent": {"450 nm": 75, "550 nm": 77, "633 nm": 74, "650 nm": 75}, "permittivity_at_633_nm": {"ε1": -22, "ε2": 39}, "interband_ε2": {"0.5 eV": 7.6, "0.75 eV": 34, "1 eV": 61, "1.25 eV": 79, "1.5 eV": 92, "2 eV": 38, "3 eV": 11, "5 eV": 3.9}, "plasmonic_quality_−ε1/ε2_at_633_nm": 0.56, "colour_CIELAB": {"L*": 90, "a*": -1, "b*": 1, "C*": 2}, "sunlight_absorbed_by_an_opaque_piece_percent": 27, "daylight_through_a_10_nm_film_percent": 11, "width_of_hyperbolic_range_eV": 0.0, "absorption_of_a_small_sphere_in_water_um2_per_um3": {"400 to 700 nm": 8.0, "700 to 1350 nm": 1.6}, "mean_interband_ε2_from_800_to_2500_nm": 59}, "ground_state": {"method": "r²SCAN+rVV10", "program": "dft", "energy_above_hull_meV_per_atom": 93, "magnetic_order": "none"}, "notes_on_the_results": {"notes": ["The free electrons' plasma energy is 4.25 eV (4.1 across c and 4.4 along c). The mean ε₁ first rises through zero at 0.51 eV, but with an ε₂ of 21 that is too damped to count as a plasmon. The lowest zero that is sharp, or has little loss, is the plasmon at 11.11 eV.", "Up to 8 eV, the mean ε₂ of the transitions between bands has a local peak of 108 at 1.4 eV. It is already over 1 at 0.3 eV, the lowest energy that is looked at, so no onset is given. A clear window, in which it stays under 1 just above the plasmon, is looked for only where the plasmon lies under 5 eV.", "At 633 nm, depending on the polarisation, it reflects 76% across c and 72% along c, a contrast of 4 points.", "The absorption of a small sphere of it in water has no strong, clear peak between 0.5 and 5 eV, but rises to 136 μm² per μm³ by 5 eV. The sphere's plasmon needs ε₁ near −3.5 and a small ε₂.", "From 7.88 eV to 8 eV, the highest that is looked at, ε₁ is negative for one polarisation and positive for another, and that is the widest of several such stretches. But to count as hyperbolic it has to be larger in size than ε₂ in both, and no such range is 0.05 eV wide. Within that stretch it comes nearest at 7.99 eV, where ε is −0.80 + 3.3i across c and 0.35 + 2.4i along c."]}, "run_times": {"this_property": ["r²SCAN+rVV10 single point with independent-particle optics (3 atoms, 972 k-points, 48 bands, k·p interpolation between the k-points): 54 s on 4 vCPUs (Intel Xeon)."]}}